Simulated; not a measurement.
{"formula": "MoZn3", "space_group": "Pm-3m", "property": "relaxed structure and formation energy", "method": {"name": "r²SCAN", "program": "dft", "known_error": "On alloys and other crystals with few anions or none in our tests, it missed measured formation enthalpies by 0.05 eV per atom and volumes by 1.5% on average. Its competing phases and elements may have used one too. Put on one zero, their energies agreed within 0.13 meV per atom in nine of ten, but about one magnetic run in fifty ended in another state."}, "notes": ["A learned potential took the relaxation's first steps, and DFT finished it. No distortion of lower symmetry was looked for, except any that an order of spins or orbitals brings, so the crystal may be unstable against one.", "The hull is built from a list of measured and predicted phases of these elements, in the same method. Most of those were relaxed by a learned potential and then loosely by DFT, which in a few left the potential's cell as it was.", "In our tests the cohesive energies of 22 transition metals missed by 0.4 eV per atom on average, and a compound carries its elements' errors in proportion.", "The states at the Fermi level are averaged over about 0.1 eV.", "The formation energy is relative to bcc Mo and hcp Zn.", "Our list of phases has no other structure of this formula, so none was compared."], "structure": {"cell": {"a": 3.825}, "sites": [["Mo", "1a", 0, 0, 0], ["Zn", "3c", 0, 0.5, 0.5]], "relaxed_in": "r²SCAN", "before_relaxation": {"source": "a calculated one from the Open Quantum Materials Database", "space_group": "Pm-3m", "cell": {"a": 3.856}, "sites": [["Mo", "1a", 0, 0, 0], ["Zn", "3c", 0, 0.5, 0.5]]}}, "values": {"formation_energy_eV_per_atom": -0.077, "energy_above_hull_meV_per_atom": 0, "cohesive_energy_eV_per_atom": 2.59, "band_gap_eV": 0.0, "states_at_fermi_level_per_eV_per_atom": 0.21, "unenhanced_sommerfeld_coefficient_mJ_per_K2_per_mol_of_atoms": 0.5, "density_g_per_cm3": 8.66, "volume_Å3_per_atom": 13.99, "magnetic_order": "none", "dimensions_of_bonding": 3, "is_polar": false, "nearest_neighbours_Å": {"Mo–Zn": 2.7}, "neighbours": {"Mo": "12 Zn at 2.70 Å [cuboctahedron]", "Zn": "4 Mo at 2.70 Å and 8 Zn at 2.70 Å [cuboctahedron]"}, "shortest_distances_of_other_pairs_Å": {"Mo–Mo": 3.83}, "lowest_mixture_of_other_formulas": [{"formula": "MoZn6", "space_group": "Fm-3m", "share_of_atoms": 0.875, "formation_energy_eV_per_atom": -0.04, "structure_is_from": "the Materials Project"}, {"formula": "Mo", "share_of_atoms": 0.125}], "energy_above_that_mixture_meV_per_atom": -42}, "notes_on_the_results": {"notes": ["The relaxed crystal is itself among the listed phases, one from OQMD.", "No lower state came from starting with parallel spins."]}, "run_times": {"relaxation_and_ground_state": ["The learned potential PET-MAD, first guess at the structure, which DFT may not use (4 atoms): 13 s on 4 vCPUs (Intel Xeon).", "r²SCAN single point, 4 runs (4 atoms): from 3 s to 5 s (both of those: 9×9×9 k-mesh, spin-polarised, light settings) on 4 vCPUs, summing to 17 s.", "r²SCAN relaxation, 2 runs (4 atoms, 4 steps): 5 s (686 k-points) and 15 s (3,456 k-points) on 4 vCPUs (Intel Xeon).", "r²SCAN single point with band energies (4 atoms, 864 k-points, bands at 140 k-points): 6 s on 4 vCPUs (Intel Xeon 6975P-C).", "Together these used 3.7 vCPU-minutes."]}}